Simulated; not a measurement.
{"material": "amorphous SiO₂/largely crystalline HfO₂ with an oxide layer of 50% Ga and 50% Lu", "family": "dipole layers between amorphous silica and largely crystalline hafnia", "design": {"dopant": "Ga", "codopant": "Lu", "share": 50}, "added_cations_1e14_per_cm2": {"Ga": 3.63, "Lu": 3.63}, "method": "Learned potentials made this structure. NEP89 quenched the two films, and PET-MAD relaxed them, and then, with every mass set to 25 u, melted the middle of the stack at 5000 K, held it at 3200 K for 4.5 ps, cooled it to 1400 K in 9 ps and then to 100 K, and relaxed it. r²SCAN at 500 eV (PAW, Γ point, dipole correction) then relaxed it for up to 12 steps, towards 0.12 eV/Å. Atoms tagged 0 stayed where the potentials put them, and those tagged 2 moved as one body. The undoped stacks' and crystalline oxides' values were calculated beforehand in the DFT code, with the same PAW files. A threshold shift is the vacuum step of a blank, which is the same stack with a layer of HfO₂, less this stack's.", "check_against_measurements": "This method missed its check: for six elements, differences between mean shifts were 0.32 V off, where 0.25 was allowed and predicting no change gives 0.44. That supports a large change's direction, and not its size. The other quantities are unchecked. No measured shift was compared for Ga. No measured shift was compared for Lu.", "limits": "There is no silicon channel, gate metal or fixed charge, and the layer was put at the interface by hand. The potentials have no explicit long-range electrostatics. PET-MAD's energies favour large dipoles more than r²SCAN's do, so it probably exaggerates differences between layers. The slab's free faces can set its gap. The melt's height is fixed by an assumed volume for each oxide, which the added thickness mostly repeats.", "note": "This is one small glass. Its step scatters from glass to glass by 0.6 to 1.2 V, depending on the layer, so only the mean of many is a prediction. A state's shares are as the DFT code divides it among the atoms, and another division would give other shares.", "zero_of_the_shifts": "The blank only adds HfO₂ to HfO₂, which should shift nothing, yet its vacuum step lies 0.26 ± 0.05 V from that of the stack with no layer, for an unknown cause. So the zero of these shifts is unsure by about that much, and those from the blank were mostly more negative than the measured ones.", "threshold_shift_of_all_cells_V": {"mean": 0.022, "standard_error": 0.071, "cells": 127, "mean_from_the_stack_with_no_layer": 0.288}, "r2SCAN": {"vacuum_step_hafnia_less_silica_eV": -1.707, "slab_gap_eV": 4.083, "highest_filled_state_shares": {"O": 0.92, "Si": 0.01, "Hf": 0.03, "Lu": 0.04, "Ga": 0.0}, "lowest_empty_state_shares": {"O": 0.42, "Si": 0.0, "Hf": 0.57, "Lu": 0.0, "Ga": 0.01}, "threshold_shift_V": 0.088, "largest_force_left_eV_per_angstrom": 0.11, "dopants": {"Ga": {"effective_coordination_number": 4.15, "oxygen_bond_angstrom": 1.867, "share_of_its_oxygens_on_Si": 0.41, "share_of_its_oxygens_on_Hf": 0.65}, "Lu": {"effective_coordination_number": 5.34, "oxygen_bond_angstrom": 2.211, "share_of_its_oxygens_on_Si": 0.78, "share_of_its_oxygens_on_Hf": 0.44}}, "Si_O_Si_bridges": 39, "oxygens_on_one_Si": 18, "O_O_bonds": 0}, "structure_from_the_learned_potentials": {"cell_angstrom": [10.5, 10.5, 29.0], "elements": "O O O O O O Si Si O Si Si O Si Si O O O Si O O O O O Si O Si O O O O O O Si O O Si Si Si O Si O O O O Si O O O Si O O Si Si Si O Si O O O Si O Si O O O Si O O O Si O O O Hf O Hf O O Hf O O O O O Hf Hf O O O O O O Hf O Hf O O O O Hf O O O O O O Hf Hf Hf Hf O O Hf O O O Hf Hf O O O Hf O O O Hf Hf Hf O Hf O O O Hf Hf O O Hf O O O O O Hf Lu Ga Lu Lu O O O O Lu O O O Ga Ga O Ga O O O O", "tags": "01001011010111000000111110000110010111011001010100001110001000111111111121122112221212221211211211112221111212112222212221212222212112111211211111111111111111111111", "positions_angstrom": [[6.141, 8.973, 7.446], [10.487, 4.011, 16.993], [9.391, 1.949, 9.206], [10.166, 5.298, 6.4], [1.175, 7.636, 9.855], [6.963, 2.756, 8.559], [8.326, 3.21, 9.33], [1.15, 3.559, 11.41], [1.742, 6.793, 5.628], [4.336, 10.258, 10.556], [8.683, 5.002, 7.006], [6.748, 0.206, 13.705], [9.569, 1.357, 12.613], [0.689, 7.677, 13.618], [5.403, 3.307, 6.601], [3.148, 7.397, 7.805], [1.824, 9.548, 8.129], [3.17, 6.574, 6.4], [3.683, 3.306, 8.579], [4.172, 9.455, 9.196], [5.643, 9.782, 11.388], [2.372, 4.355, 15.884], [4.072, 5.095, 13.624], [3.816, 2.8, 10.077], [3.754, 6.215, 10.709], [0.199, 6.823, 6.15], [8.494, 9.266, 6.722], [4.538, 7.1, 5.672], [6.724, 8.22, 5.151], [4.455, 1.34, 10.263], [1.958, 4.158, 12.701], [7.877, 6.436, 6.785], [0.592, 8.653, 8.716], [2.282, 2.736, 10.609], [10.077, 9.801, 9.2], [9.04, 0.42, 9.703], [0.435, 6.552, 10.804], [5.917, 9.531, 12.984], [7.638, 0.006, 8.96], [7.947, 3.757, 12.47], [6.44, 3.887, 13.066], [3.407, 5.007, 6.652], [8.854, 4.558, 8.58], [1.309, 6.812, 12.288], [5.357, 8.448, 6.089], [8.788, 5.03, 12.848], [4.016, 9.436, 6.431], [2.631, 0.875, 13.747], [8.147, 7.855, 5.94], [7.968, 3.675, 6.321], [6.979, 1.038, 6.613], [7.304, 10.127, 7.434], [2.987, 9.936, 13.088], [5.139, 5.447, 10.181], [7.258, 0.24, 16.275], [4.506, 4.257, 7.568], [0.11, 7.644, 7.552], [5.345, 5.358, 8.481], [4.396, 9.344, 13.602], [3.329, 9.028, 7.88], [9.567, 7.525, 5.172], [6.842, 2.643, 6.949], [7.975, 3.418, 10.884], [8.402, 2.358, 13.259], [3.007, 9.988, 11.48], [5.488, 4.545, 14.215], [4.775, 3.909, 10.77], [9.436, 6.994, 10.812], [6.417, 6.052, 10.895], [1.388, 3.333, 16.715], [0.107, 2.466, 11.974], [10.027, 0.452, 13.859], [10.396, 3.642, 23.847], [3.388, 9.503, 18.203], [10.264, 7.749, 19.474], [10.394, 10.332, 22.322], [5.145, 9.214, 22.034], [6.79, 5.436, 20.231], [5.233, 6.904, 19.626], [5.144, 6.492, 21.835], [5.145, 3.962, 22.025], [6.893, 3.643, 23.845], [3.289, 2.606, 20.253], [8.644, 9.217, 22.029], [5.105, 1.578, 19.713], [6.895, 5.081, 22.315], [10.397, 6.448, 23.787], [10.392, 1.199, 23.799], [3.542, 5.432, 20.207], [1.644, 9.212, 22.03], [0.037, 5.29, 20.152], [1.714, 7.963, 17.837], [1.644, 7.74, 23.419], [3.354, 0.129, 20.053], [1.264, 0.071, 15.327], [8.646, 3.967, 22.033], [8.666, 10.158, 18.402], [1.51, 0.176, 18.214], [7.137, 2.548, 19.489], [6.715, 9.59, 17.848], [5.152, 1.241, 21.838], [8.645, 6.494, 21.832], [3.392, 8.888, 23.849], [6.77, 0.126, 20.161], [3.366, 7.944, 19.8], [5.604, 5.827, 17.919], [6.762, 4.104, 18.182], [1.645, 2.493, 23.424], [8.536, 6.626, 19.787], [5.144, 7.741, 23.422], [4.908, 3.253, 18.449], [6.293, 5.609, 15.071], [10.397, 5.079, 22.316], [3.395, 6.445, 23.791], [1.649, 6.489, 21.833], [10.393, 8.889, 23.846], [3.395, 10.326, 22.321], [0.017, 9.364, 18.264], [6.894, 6.449, 23.79], [6.895, 8.89, 23.848], [8.646, 1.247, 21.838], [1.62, 1.488, 19.753], [1.647, 3.96, 22.029], [7.116, 8.152, 16.374], [3.396, 3.64, 23.846], [3.396, 5.078, 22.316], [8.644, 7.744, 23.417], [5.146, 2.495, 23.42], [3.397, 1.198, 23.79], [8.577, 1.146, 19.785], [1.641, 1.24, 21.841], [5.041, 8.333, 18.024], [2.822, 9.874, 16.241], [6.895, 10.332, 22.323], [2.296, 6.446, 16.407], [10.172, 2.479, 19.473], [2.15, 5.438, 18.212], [8.645, 2.494, 23.424], [2.055, 2.825, 18.113], [1.375, 2.081, 15.668], [6.899, 1.2, 23.798], [1.108, 6.839, 14.901], [10.265, 9.53, 16.224], [1.738, 6.756, 19.677], [8.272, 9.319, 14.842], [10.045, 4.163, 18.739], [2.94, 3.013, 14.275], [7.922, 6.797, 12.16], [9.003, 0.476, 11.34], [10.449, 0.048, 20.211], [1.672, 9.066, 13.658], [5.04, 0.365, 18.086], [6.878, 1.932, 15.088], [0.687, 4.921, 10.615], [9.638, 8.006, 13.54], [7.37, 3.222, 16.621], [5.767, 6.874, 16.321], [3.321, 4.023, 18.992], [6.86, 8.264, 13.311], [3.021, 5.666, 12.247], [4.982, 3.108, 14.908], [7.107, 7.927, 19.395], [8.552, 5.21, 18.382], [3.993, 7.026, 15.901]]}, "structure_after_r2SCAN": {"cell_angstrom": [10.5, 10.5, 29.0], "elements": "O O O O O O Si Si O Si Si O Si Si O O O Si O O O O O Si O Si O O O O O O Si O O Si Si Si O Si O O O O Si O O O Si O O Si Si Si O Si O O O Si O Si O O O Si O O O Si O O O Hf O Hf O O Hf O O O O O Hf Hf O O O O O O Hf O Hf O O O O Hf O O O O O O Hf Hf Hf Hf O O Hf O O O Hf Hf O O O Hf O O O Hf Hf Hf O Hf O O O Hf Hf O O Hf O O O O O Hf Lu Ga Lu Lu O O O O Lu O O O Ga Ga O Ga O O O O", "tags": "01001011010111000000111110000110010111011001010100001110001000111111111121122112221212221211211211112221111212112222212221212222212112111211211111111111111111111111", "positions_angstrom": [[6.141, 8.973, 7.446], [10.417, 4.208, 16.881], [9.391, 1.949, 9.206], [10.166, 5.298, 6.4], [1.196, 7.655, 9.847], [6.963, 2.756, 8.559], [8.326, 3.211, 9.324], [1.163, 3.605, 11.382], [1.742, 6.793, 5.628], [4.33, 10.278, 10.54], [8.683, 5.002, 7.006], [6.724, 0.32, 13.613], [9.559, 1.429, 12.562], [0.644, 7.781, 13.553], [5.403, 3.307, 6.601], [3.148, 7.397, 7.805], [1.824, 9.548, 8.129], [3.17, 6.574, 6.4], [3.683, 3.306, 8.579], [4.172, 9.455, 9.196], [5.633, 9.773, 11.356], [2.326, 4.511, 15.803], [4.058, 5.163, 13.548], [3.851, 2.821, 10.08], [3.738, 6.217, 10.664], [0.199, 6.823, 6.15], [8.494, 9.266, 6.722], [4.538, 7.1, 5.672], [6.724, 8.22, 5.151], [4.484, 1.358, 10.26], [1.911, 4.242, 12.685], [7.877, 6.436, 6.785], [0.592, 8.653, 8.716], [2.332, 2.775, 10.65], [10.077, 9.801, 9.2], [9.04, 0.423, 9.694], [0.424, 6.574, 10.767], [5.892, 9.612, 12.959], [7.638, 0.006, 8.96], [7.946, 3.843, 12.437], [6.458, 3.948, 13.088], [3.407, 5.007, 6.652], [8.854, 4.558, 8.58], [1.269, 6.87, 12.261], [5.357, 8.448, 6.089], [8.779, 5.126, 12.796], [4.016, 9.436, 6.431], [2.588, 0.973, 13.702], [8.147, 7.855, 5.94], [7.968, 3.675, 6.321], [6.979, 1.038, 6.613], [7.304, 10.127, 7.434], [2.957, 10.026, 13.068], [5.14, 5.468, 10.174], [7.209, 0.368, 16.184], [4.506, 4.257, 7.568], [0.11, 7.644, 7.552], [5.345, 5.358, 8.481], [4.376, 9.465, 13.591], [3.329, 9.028, 7.88], [9.567, 7.525, 5.172], [6.842, 2.643, 6.949], [7.964, 3.454, 10.867], [8.426, 2.451, 13.221], [2.993, 10.044, 11.46], [5.463, 4.65, 14.18], [4.822, 3.923, 10.759], [9.42, 6.997, 10.705], [6.401, 6.096, 10.903], [1.312, 3.509, 16.616], [0.104, 2.51, 11.9], [10.024, 0.542, 13.813], [10.3, 3.877, 23.745], [3.304, 9.69, 18.111], [10.163, 7.946, 19.389], [10.298, 10.567, 22.22], [5.049, 9.449, 21.932], [6.7, 5.646, 20.133], [5.138, 7.097, 19.528], [5.048, 6.727, 21.733], [5.049, 4.197, 21.923], [6.797, 3.878, 23.742], [3.196, 2.816, 20.17], [8.548, 9.452, 21.927], [5.013, 1.779, 19.608], [6.799, 5.316, 22.213], [10.301, 6.683, 23.685], [10.296, 1.434, 23.696], [3.464, 5.637, 20.11], [1.548, 9.447, 21.928], [-0.07, 5.494, 20.05], [1.623, 8.131, 17.748], [1.548, 7.975, 23.316], [3.257, 0.344, 19.946], [1.198, 0.224, 15.281], [8.55, 4.202, 21.931], [8.577, 10.352, 18.324], [1.412, 0.363, 18.106], [7.047, 2.756, 19.384], [6.632, 9.77, 17.763], [5.056, 1.476, 21.736], [8.549, 6.73, 21.73], [3.296, 9.123, 23.747], [6.68, 0.345, 20.066], [3.267, 8.144, 19.706], [5.507, 6.009, 17.824], [6.678, 4.282, 18.058], [1.549, 2.728, 23.321], [8.435, 6.82, 19.685], [5.048, 7.976, 23.319], [4.817, 3.447, 18.347], [6.232, 5.744, 15.026], [10.301, 5.314, 22.213], [3.299, 6.681, 23.689], [1.553, 6.724, 21.731], [10.297, 9.124, 23.744], [3.299, 10.561, 22.218], [-0.078, 9.553, 18.185], [6.798, 6.684, 23.688], [6.799, 9.125, 23.745], [8.55, 1.482, 21.736], [1.53, 1.692, 19.645], [1.551, 4.195, 21.927], [7.059, 8.287, 16.33], [3.3, 3.875, 23.744], [3.3, 5.313, 22.214], [8.548, 7.98, 23.315], [5.05, 2.73, 23.318], [3.301, 1.433, 23.688], [8.49, 1.358, 19.684], [1.545, 1.475, 21.738], [4.952, 8.515, 17.929], [2.774, 10.021, 16.155], [6.799, 10.568, 22.22], [2.22, 6.604, 16.329], [10.075, 2.69, 19.358], [2.064, 5.615, 18.136], [8.549, 2.729, 23.322], [1.973, 3.004, 18.018], [1.299, 2.237, 15.592], [6.803, 1.435, 23.696], [0.981, 6.955, 14.869], [10.189, 9.662, 16.155], [1.642, 6.957, 19.576], [8.236, 9.424, 14.797], [9.96, 4.372, 18.62], [2.924, 3.113, 14.235], [7.929, 6.914, 12.116], [8.988, 0.504, 11.33], [10.36, 0.269, 20.113], [1.645, 9.147, 13.619], [4.96, 0.549, 17.996], [6.862, 2.063, 14.984], [0.71, 4.955, 10.564], [9.599, 8.131, 13.42], [7.324, 3.354, 16.542], [5.676, 7.045, 16.228], [3.238, 4.218, 18.905], [6.824, 8.348, 13.325], [2.975, 5.745, 12.207], [4.952, 3.224, 14.887], [7.016, 8.129, 19.31], [8.455, 5.406, 18.269], [3.905, 7.192, 15.789]]}, "run_times": ["melt and quench of 2 cells with the learned potential PET-MAD, 64 runs (164 atoms): 2,019 to 6,539 s each on 4 vCPUs (AMD EPYC, Intel Xeon).", "r²SCAN relaxation, 128 runs (164 atoms): 152 to 1,283 s each on 16 vCPUs (AMD EPYC, Intel Xeon).", "HSE06 single point, 3 runs (164 atoms): 629 to 732 s each on 16 vCPUs (AMD EPYC)."]}